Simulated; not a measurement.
{"formula": "Ca6Cu2Ag", "space_group": "Immm", "property": "relaxed structure and formation energy", "method": {"name": "r²SCAN", "program": "dft", "known_error": "On alloys and other crystals with few anions or none in our tests, it missed measured formation enthalpies by 0.05 eV per atom and volumes by 1.5% on average. Its competing phases and elements may have used any of our builds. Put on one zero, their energies agreed within 0.13 meV per atom in nine of ten, but about one magnetic run in fifty ended in another state."}, "notes": ["A learned potential took the relaxation's first steps, and DFT finished it. No distortion of lower symmetry was looked for, except any that an order of spins or orbitals brings, so the crystal may be unstable against one.", "The hull is built from a list of measured and predicted phases of these elements, in the same method. Most of those were relaxed by a learned potential and then loosely by DFT, which in a few left the potential's cell as it was.", "In our tests the cohesive energies of 22 transition metals missed by 0.4 eV per atom on average, and a compound carries its elements' errors in proportion.", "The states at the Fermi level are averaged over about 0.1 eV.", "A label such as Ca1 counts that element's sites, in the structure's order.", "The formation energy is relative to fcc Ca, fcc Cu and fcc Ag.", "Our list of phases has no other structure of this formula, so none was compared."], "structure": {"cell": {"a": 9.819, "b": 10.069, "c": 10.74}, "sites": [["Ca", "8l", 0, 0.3038, 0.2321], ["Ca", "8m", 0.1979, 0, 0.1753], ["Ca", "8n", 0.2842, 0.318, 0], ["Cu", "4g", 0, 0.1245, 0], ["Cu", "4i", 0, 0, 0.3872], ["Ag", "2b", 0, 0.5, 0.5], ["Ag", "2d", 0.5, 0, 0.5]], "relaxed_in": "r²SCAN", "before_relaxation": {"source": "a calculated one from the Alexandria database", "space_group": "Immm", "cell": {"a": 9.832, "b": 10.052, "c": 10.802}, "sites": [["Ca", "8l", 0, 0.3033, 0.2362], ["Ca", "8m", 0.1974, 0, 0.1746], ["Ca", "8n", 0.2819, 0.318, 0], ["Cu", "4g", 0, 0.1314, 0], ["Cu", "4i", 0, 0, 0.3854], ["Ag", "2b", 0, 0.5, 0.5], ["Ag", "2d", 0.5, 0, 0.5]]}}, "values": {"formation_energy_eV_per_atom": -0.089, "energy_above_hull_meV_per_atom": 44, "cohesive_energy_eV_per_atom": 2.66, "band_gap_eV": 0.0, "states_at_fermi_level_per_eV_per_atom": 0.78, "unenhanced_sommerfeld_coefficient_mJ_per_K2_per_mol_of_atoms": 1.83, "density_g_per_cm3": 2.97, "volume_Å3_per_atom": 29.5, "magnetic_order": "none", "dimensions_of_bonding": 3, "is_polar": false, "nearest_neighbours_Å": {"Cu–Cu": 2.42, "Ca–Cu": 2.98, "Ca–Ag": 3.18}, "neighbours": {"Ca1": "2 Cu at 3.08 and 3.48 Å, 2 Ag at 3.18 and 3.49 Å and 9 Ca at 3.68 to 3.95 Å", "Ca2": "3 Cu (2 at 2.98 and 1 at 2.99 Å), 1 Ag at 3.51 Å and 10 Ca at 3.68 to 3.94 Å", "Ca3": "3 Cu (2 at 3.05 and 1 at 3.40 Å), 2 Ag at 3.34 and 3.84 Å and 9 Ca at 3.66 to 3.94 Å", "Cu1": "1 Cu at 2.51 Å and 8 Ca (4 at 2.98, 2 at 3.08 and 2 at 3.40 Å)", "Cu2": "1 Cu at 2.42 Å and 8 Ca (2 at 2.99, 4 at 3.05 and 2 at 3.48 Å)", "Ag1": "12 Ca (4 at 3.49, 4 at 3.51 and 4 at 3.84 Å) [icosahedron]", "Ag2": "8 Ca (4 at 3.18 and 4 at 3.34 Å)"}, "shortest_distances_of_other_pairs_Å": {"Cu–Ag": 3.78}, "lowest_mixture_of_other_formulas": [{"formula": "Ca2Cu", "space_group": "Pnma", "share_of_atoms": 0.667, "formation_energy_eV_per_atom": -0.084, "structure_is_from": "the Materials Project"}, {"formula": "Ca5Ag3", "space_group": "I4/mcm", "share_of_atoms": 0.222, "formation_energy_eV_per_atom": -0.257, "structure_is_from": "the Materials Project"}, {"formula": "Ca3Ag", "space_group": "Pnma", "share_of_atoms": 0.111, "formation_energy_eV_per_atom": -0.178, "structure_is_by_analogy": true}], "energy_above_that_mixture_meV_per_atom": 44}, "notes_on_the_results": {"notes": ["No lower state came from starting with parallel or opposed spins."]}, "run_times": {"relaxation_and_ground_state": ["The learned potential PET-MAD, first guess at the structure, which DFT may not use (18 atoms): 17 s on 4 vCPUs (AMD EPYC).", "r²SCAN single point, 2 runs (18 atoms): 19 s (72 k-points, light settings) and 61 s (3×3×3 k-mesh, spin-polarised) on 4 vCPUs (Intel Xeon).", "r²SCAN single point, 10 runs (18 atoms): from 10 s to 1.7 min (both of those: 72 k-points, spin-polarised, light settings) on 16 vCPUs, summing to 5.8 min.", "r²SCAN relaxation (18 atoms, 72 k-points, 5 steps): 39 s on 16 vCPUs (Intel Xeon).", "r²SCAN single point with band energies (18 atoms, 96 k-points, bands at 90 k-points): 19 s on 16 vCPUs (AMD EPYC).", "Together these used 1.9 vCPU-hours."]}}